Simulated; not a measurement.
{"formula": "Ga2GeSe", "space_group": "I-42d", "property": "point defect", "of": {"defect": "Ge on Se's site"}, "method": {"name": "DD-RSH-CAM supercell at one k-point, with the atoms held where r²SCAN left them after a search in PBEsol, and corrected for its size", "program": "VASP 6.6.1, with our DFT code for the band gap and the permittivities, and pydefect 0.10.1 for the correction", "known_error": "This sort of defect wasn't checked systematically, but donors' levels deeper than 0.1 eV were 0.4 eV from measured ones on average, and anion vacancies' 0.2 eV."}, "notes": ["Charges from 0 to −2 were calculated, in a supercell of 48 atoms whose images lie 10.7 Å apart. There, at one mean-value k-point, away from Γ, VASP relaxed seven defect structures with PBEsol, and then, with r²SCAN, the best at each charge that the defect held. A relaxation stops, often at its first step in the second functional, once it is predicted to gain under 4 meV more in the first or 8 meV in the second, and that gain is counted. One that runs out of steps may have up to 50 meV left. The size correction (after Kumagai and Oba) uses a static permittivity of 15.5 to 16.4 by axis.", "Only the nearest neighbours are listed, so longer bonds may be left out."], "caution": "Some of these results are doubtful; see the notes after them.", "values": {"host_band_gap_eV": 1.33, "stable_charges": [0, -1, -2], "further_charges_may_be_stable": true, "transition_levels": [{"charges": "0/-1", "above_valence_band_eV": null, "below_conduction_band_eV": null}, {"charges": "-1/-2", "above_valence_band_eV": null, "below_conduction_band_eV": null}]}, "structure": {"cell": {"a": 5.728, "c": 11.579}, "sites": [["Ga", "8d", 0.2283, 0.25, 0.125], ["Ge", "4a", 0, 0, 0], ["Se", "4b", 0, 0, 0.5]], "relaxed_in": "r²SCAN", "starting_structure": "a calculated one from the Alexandria database"}, "ground_state": {"method": "r²SCAN", "program": "our DFT code", "energy_above_hull_meV_per_atom": 0, "magnetic_order": "none"}, "notes_on_the_results": {"notes": ["VASP then ran DD-RSH-CAM on three of the defect's structures and on the perfect cell, with the atoms held. Those are the states that were stable in r²SCAN or might become so, and the hybrid hasn't tested any other charge. The valence-band top is the perfect cell's highest level, moved by r²SCAN's step from its k-point to the true top, and the gap of 1.3 eV is DD-RSH-CAM's by our DFT code. DD-RSH-CAM's share of exact exchange falls from 100% at short range to 8% at long range, which is the inverse of the crystal's electronic permittivity, and is half way between at 0.4 Å.", "A carrier that is widely spread in r²SCAN isn't shown to be localised in the hybrid. In so small a cell its exchange with itself and the size correction then make its level too deep, so that isn't settled. In our tests such acceptors came out 0.15 to 0.35 eV deeper than measured.", "As the Fermi level rises through the gap, the defect's charge goes from 0 to −1, then −2. (0/−1) isn't settled, and came out 0.50 eV above the valence-band top and 0.83 eV below the conduction-band bottom. (−1/−2) isn't settled, and came out 0.77 eV above the valence-band top and 0.57 eV below the conduction-band bottom. No positive state was found to be stable in the gap.", "Counting from the valence-band top, the study from r²SCAN's energies, in HSE06's gap of 1.2 eV, has (0/−1) at 0.28 eV; (−1/−2) at 0.55 eV. That puts (0/−1) 0.92 eV and (−1/−2) 0.65 eV below HSE06's conduction-band bottom.", "At a charge of −2, it has 4 Ga at 2.41 Å, where Se had 4 Ga at 2.56 Å. At a charge of −1, with one unpaired electron and 60% of the atoms' spin on three Ge and two Ga, it has 4 Ga at 2.42 to 2.47 Å, where Se had 4 Ga at 2.56 Å. At a charge of 0, it has 4 Ga at 2.43 to 2.55 Å, where Se had 4 Ga at 2.56 Å.", "At a charge of 0 a carrier has a wide orbital, which in so small a cell gains up to 0.15 eV too much by exchange with itself, so it may be bound that much less.", "No run was made at a positive charge, since the search stops where PBEsol shows no level of the defect's own for more holes, so such a state isn't ruled out.", "The remaining notes are on the crystal's structure and ground state.", "At its size, the gap in r²SCAN is typically 20 to 40% too narrow, by our tests, and can be under half the real one."]}, "run_times": {"this_property": ["Our DFT code, r²SCAN DFPT permittivity and Born charges with their ground state (8 atoms, 147 k-points, further k-points of its own for the field's response): 59 s on 16 vCPUs (AMD EPYC).", "Our DFT code, RPA@r²SCAN dielectric matrix at one q-point with its ground state (8 atoms, 4 k-points, 793 empty bands, 150 eV screening cutoff): 16 s on 16 vCPUs (AMD EPYC).", "Our DFT code, DD-RSH-CAM single point (8 atoms, 75 k-points): 42 s on 16 vCPUs (AMD EPYC).", "Our DFT code, DD-RSH-CAM's screened stand-in single point with band energies (8 atoms, 75 k-points, bands at 1 k-point): 53 s on 16 vCPUs (AMD EPYC).", "Our DFT code, r²SCAN single point (8 atoms, 75 k-points): 15 s on 4 vCPUs (Intel Xeon).", "Our DFT code, HSE06 single point with band energies (8 atoms, 75 k-points, bands at 1 k-point): 26 s on 16 vCPUs (AMD EPYC).", "Our DFT code, r²SCAN single point with band energies (8 atoms, 5×5×5 k-mesh, bands at 4 k-points): 10 s on 4 vCPUs (AMD EPYC).", "Our DFT code, r²SCAN DFPT Γ-point phonons, permittivity and Born charges with their ground state (8 atoms, 147 k-points, further k-points of its own for the field's response): 79 s on 16 vCPUs (AMD EPYC).", "pydefect, finite-size charge corrections, 7 runs: 2 to 3 s each on 4 vCPUs, summing to 15 s.", "Its runs, timed or not, include those on the perfect crystal, and the semilocal search for the defect's structures."]}}